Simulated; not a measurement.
{"property": "how strain changes a hop's barrier", "host": "monoclinic HfO2", "formula": "HfO2", "defect": "an interstitial Be", "symbol": "Be_i", "method": "Plane-wave PAW DFT, in a supercell of 144 sites with one k-point away from Γ, Gaussian smearing of 0.01 eV and no symmetry, at 0 K and without vibrations, dispersion or spin–orbit coupling. The starts are the lowest form and the highest saddle of the lowest path for long-range travel that a search with elastic bands had found in r²SCAN, without strain and with an older build. r²SCAN relaxed the atoms to 0.005 eV/Å without strain, and to 0.01 at each strain of the series. The saddle, to twice those forces, came from a minimum-mode search that tested its curvature and order once but not its ends, and was mostly followed by relaxations across that mode and our own Newton steps along it. HSE06 and PBEsol each moved the atoms again, without strain. Each method has its own lattice and elastic constants, and its cutoff's middle is 570 eV in r²SCAN, 510 eV in HSE06 and 510 eV in PBEsol. Each relaxed cell was searched for lower electronic states. A strained one starts from the unstrained structure and magnetic order, so another form may come lower under strain. Dipoles come from the stress less the perfect supercell's, averaged over the defect's own symmetry. Charged formation energies have Kumagai and Oba's correction, with r²SCAN's static permittivity and its slope in the strain. Their dipoles take the band edge's own slope, in place of the program's estimated offset. A barrier is a plain difference of energies.", "known_error": "This kind missed its check against measurements. The main methods missed five measured migration volumes, all small, by 93% of their mean size on average. Only one was in a host with a gap, germanium, where r²SCAN has the right sign but over twice the size. No saddle's anisotropy was checked. A migration volume can depend on the supercell's size, mostly in oxides and Ge. In r²SCAN a larger supercell changed 13 of 77 migration volumes by over 10% and 0.5 Å³, with a median of 19% among those. Ten of them were among the 32 in oxides, and two among the five in Ge.", "definitions": "Strain and stress are positive in tension. The conventional cell's a lies along x and its b in the plane of x and y, and tensors are listed as xx, yy, zz, yz, xz and xy. The elastic dipole is minus the formation energy's slope in the strain, with the atoms' chemical potentials fixed. The relaxation volume is that energy's slope in the pressure, where 1 Å³ is 6.24 meV/GPa. It's the crystal's change of volume at a fixed number of sites. An atom's listed neighbours are only its nearest, and may leave out bonds that are over about a tenth longer. A charged defect's values depend on where its electrons go, and have the Fermi level tied to the valence band's top unless they name the conduction band. Where a strain splits either edge, dipoles and slopes take its mean. The barrier is the saddle's energy over the lowest form's, which needn't lie beside it, and leaves out the defect's formation. The migration dipole is the saddle's less the mean over the lowest form's orientations, and a positive migration volume means that pressure raises the barrier. Under biaxial strain the crystal is a film on the named plane with a free face, and under uniaxial stress a bar along the named direction with free sides, both by linear elasticity.", "notes": ["Another path's top lay within 0.15 eV of this saddle, and could come lower under strain.", "This charge needn't be the stable one at a given Fermi level.", "Without strain, one such path runs only along one line, or any equivalent one, and the search found none as low that spreads further."], "host_crystal": {"space_group": "P2_1/c", "a_b_c_Å": {"r²SCAN": [5.113, 5.182, 5.295], "HSE06": [5.127, 5.174, 5.302], "PBEsol": [5.096, 5.177, 5.271]}, "β_in_r²SCAN_degrees": 99.5, "volume_per_atom_Å3": {"r²SCAN": 11.53, "HSE06": 11.56, "PBEsol": 11.43}, "bulk_modulus_GPa": {"r²SCAN": 195, "HSE06": 209, "PBEsol": 185}, "elastic_constants_in_r²SCAN_GPa": {"C11": 346, "C12": 180, "C13": 97, "C15": 48, "C22": 431, "C23": 173, "C25": -9, "C33": 280, "C35": 8, "C44": 96, "C46": -11, "C55": 100, "C66": 142}, "band_gap_eV": {"r²SCAN": 4.59, "HSE06": 5.72, "PBEsol": 3.97}, "gap_under_pressure_meV_per_GPa": {"r²SCAN": 5.4, "HSE06": 0.4, "PBEsol": 9.3}}, "lowest_form": {"charge": 2, "net_spin_μB": 0, "structure_in_r²SCAN": {"point_group_within_0.1_Å": "1", "in_words": "One Be lies between the sites, with 4 O at 1.57 to 1.70 Å. The host's other largest moves are O by 0.33 Å.", "nearest_atoms_Å": ["Be 0.00 0.00 0.00", "O 0.64 1.34 -0.51", "O 1.20 -1.00 0.27", "O -0.91 -0.64 -1.29", "O -1.23 -0.44 1.09"]}, "Bader_charges_and_volumes_in_r²SCAN": "Be +1.74 e and 1.4 Å³; the perfect host's Hf +2.73 e and 9.8 Å³; the perfect host's O -1.36 e and 12.4 Å³", "elastic_dipole_eV": {"r²SCAN": [-3.5, 13.5, 2.8, 1.1, 0.9, -1.3], "HSE06": [-2.8, 13.3, 5.1, 1.2, 0.7, -1.2], "PBEsol": [-4.1, 12.9, 1.5, 1.0, 1.2, -1.4]}, "relaxation_volume_Å3": {"r²SCAN": 0.5, "HSE06": 2.1, "PBEsol": -0.4}, "relaxation_volume_with_the_Fermi_level_at_the_conduction_band_Å3": {"r²SCAN": 2.2, "HSE06": 2.3, "PBEsol": 2.6}}, "saddle": {"charge": 2, "net_spin_μB": 0, "structure_in_r²SCAN": {"point_group_within_0.1_Å": "1", "in_words": "One Be lies between the sites, with 3 O at 1.51 to 1.55 Å.", "nearest_atoms_Å": ["Be 0.00 0.00 0.00", "O 0.57 0.35 1.35", "O 0.95 -0.49 -1.07", "O -1.54 0.00 -0.19"]}, "Bader_charges_and_volumes_in_r²SCAN": "Be +1.73 e and 1.4 Å³", "elastic_dipole_eV": {"r²SCAN": [-0.7, 13.8, 7.4, 3.8, 0.1, -6.2], "HSE06": [0.0, 13.5, 9.3, 3.8, -0.4, -6.3], "PBEsol": [-1.6, 13.4, 5.4, 3.7, 0.6, -5.7]}, "relaxation_volume_Å3": {"r²SCAN": 3.6, "HSE06": 4.7, "PBEsol": 2.4}, "relaxation_volume_with_the_Fermi_level_at_the_conduction_band_Å3": {"r²SCAN": 5.4, "HSE06": 4.8, "PBEsol": 5.4}}, "hop": {"largest_moves_between_its_ends": "Be by (-0.3, -1.0, 0.9) Å", "barrier_eV": {"r²SCAN": 0.6, "HSE06": 0.6, "PBEsol": 0.62}, "migration_dipole_eV": {"r²SCAN": [2.8, 0.4, 4.7, 3.8, -0.8, -6.2], "HSE06": [2.8, 0.1, 4.3, 3.8, -1.1, -6.3], "PBEsol": [2.4, 0.4, 3.9, 3.7, -0.6, -5.7]}, "migration_volume_Å3": {"r²SCAN": 3.1, "HSE06": 2.6, "PBEsol": 2.8}, "slopes_of_the_barrier": {"meV_per_%_of_biaxial_strain": {"(0 0 1)": {"r²SCAN": 10, "HSE06": 6, "PBEsol": 6}}, "meV_per_%_of_strain_under_uniaxial_stress": {"[1 0 0]": {"r²SCAN": -27, "HSE06": -27, "PBEsol": -22}}}, "classical_rates_with_an_assumed_prefactor_of_1e13_per_s": {"at_400_°C": {"log10_of_hops_per_s": {"r²SCAN": 8.5, "HSE06": 8.5, "PBEsol": 8.4}, "factor_at_1_GPa_of_pressure": {"r²SCAN": 0.71, "HSE06": 0.76, "PBEsol": 0.74}, "range_of_the_methods_in_decades": 0.2}, "at_1000_°C": {"log10_of_hops_per_s": {"r²SCAN": 10.6, "HSE06": 10.6, "PBEsol": 10.5}, "factor_at_1_GPa_of_pressure": {"r²SCAN": 0.84, "HSE06": 0.86, "PBEsol": 0.85}, "range_of_the_methods_in_decades": 0.1}}}, "agreement_of_the_methods": "Each of the defect's volumes and slopes has 3 methods. Of the 7 that aren't close to zero, they differ on the sign of 1 (the volume of the lowest form), and their range is a median 18% of the largest size.", "series_in_r²SCAN": {"hydrostatic_pressure": {"volume_change_%": [-1.5, 0.0, 1.5], "pressure_GPa": [2.81, 0.0, -3.03], "lowest_form": {"mean_distance_from_Be_to_its_4_nearest_O_Å": [1.634, 1.64, 1.645]}, "saddle": {"mean_distance_from_Be_to_its_3_nearest_O_Å": [1.524, 1.524, 1.525]}, "barrier_eV": [0.657, 0.6, 0.544]}, "biaxial_strain_on_(0 0 1)": {"strain_%": [-2.0, -1.0, 0.0, 1.0, 2.0], "stress_GPa": [-8.93, -4.41, 0.0, 4.25, 8.31], "volume_change_per_unit_strain": 1.05, "lowest_form": {"mean_distance_from_Be_to_its_4_nearest_O_Å": [1.637, 1.638, 1.64, 1.641, 1.644]}, "saddle": {"mean_distance_from_Be_to_its_3_nearest_O_Å": [1.517, 1.52, 1.524, 1.528, 1.533]}, "barrier_eV": [0.564, 0.587, 0.6, 0.607, 0.609]}, "uniaxial_stress_along_[1 0 0]": {"strain_%": [-1.0, 0.0, 1.0], "stress_GPa": [-2.36, 0.0, 2.48], "volume_change_per_unit_strain": 0.52, "lowest_form": {"mean_distance_from_Be_to_its_4_nearest_O_Å": [1.636, 1.64, 1.643]}, "saddle": {"mean_distance_from_Be_to_its_3_nearest_O_Å": [1.523, 1.524, 1.524]}, "barrier_eV": [0.626, 0.6, 0.572]}}, "run_times": ["r²SCAN relaxation and search for lower states of the perfect supercell, in the DFT code (144 atoms): 178 s on 16 vCPUs (AMD EPYC).", "r²SCAN relaxation and search for lower states, in the DFT code (145 atoms): 252 s on 16 vCPUs (AMD EPYC).", "r²SCAN relaxations and searches for lower states under strain of the perfect supercell, in the DFT code, 3 runs (144 atoms): 237 to 475 s each on 16 vCPUs (AMD EPYC).", "r²SCAN relaxations and searches for lower states under strain, in the DFT code (145 atoms): 1,453 s on 16 vCPUs (AMD EPYC).", "r²SCAN saddle search and search for lower states, in the DFT code (145 atoms): 523 s on 16 vCPUs (AMD EPYC).", "r²SCAN saddle searches and searches for lower states under strain, in the DFT code (145 atoms): 2,152 s on 16 vCPUs (AMD EPYC).", "HSE06 relaxation and search for lower states of the perfect supercell, in the DFT code (144 atoms): 42 s on one H200.", "HSE06 relaxation and search for lower states, in the DFT code (145 atoms): 44 s on one H200.", "HSE06 saddle search and search for lower states, in the DFT code (145 atoms): 44 s on one H200.", "PBEsol relaxation and search for lower states of the perfect supercell, in the DFT code (144 atoms): 105 s on 8 vCPUs (AMD EPYC).", "PBEsol relaxation and search for lower states, in the DFT code (145 atoms): 178 s on 8 vCPUs (Intel Xeon).", "PBEsol saddle search and search for lower states, in the DFT code (145 atoms): 199 s on 8 vCPUs (Intel Xeon)."]}